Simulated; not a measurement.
{"formula": "Ba2Eu2BiAsO", "space_group": "I4mm", "property": "relaxed structure and formation energy", "method": {"name": "r²SCAN+rVV10", "program": "dft"}, "notes": ["A learned potential took the relaxation's first steps, and DFT finished it. No distortion of lower symmetry was looked for, except any that an order of spins or orbitals brings, so the crystal may be unstable against one.", "The hull is built from a list of measured and predicted phases of these elements, in the same method. Most of those were relaxed by a learned potential and then loosely by DFT, which in a few left the potential's cell as it was.", "Without spin–orbit coupling, which lowers free atoms of Tl, Pb, Bi and Po, the cohesive energy is too high.", "The states at the Fermi level are averaged over about 0.1 eV.", "A label such as Ba1 counts that element's sites, in the structure's order.", "Our list of phases has no other structure of this formula, so none was compared.", "r²SCAN can make the volume of a compound of divalent Eu 5% too small."], "caution": "Some of these results are doubtful; see the notes after them.", "structure": {"cell": {"a": 4.92, "c": 17.592}, "sites": [["Ba", "2a", 0, 0, 0], ["Ba", "2a", 0, 0, 0.3428], ["Eu", "4b", 0, 0.5, 0.1594], ["Bi", "2a", 0, 0, 0.7957], ["As", "2a", 0, 0, 0.54], ["O", "2a", 0, 0, 0.1553]], "relaxed_in": "r²SCAN+rVV10", "before_relaxation": {"source": "a calculated one from the Open Quantum Materials Database", "space_group": "I4mm", "cell": {"a": 4.91, "c": 17.812}, "sites": [["Ba", "2a", 0, 0, 0], ["Ba", "2a", 0, 0, 0.3407], ["Eu", "4b", 0, 0.5, 0.1591], ["Bi", "2a", 0, 0, 0.7947], ["As", "2a", 0, 0, 0.5395], ["O", "2a", 0, 0, 0.154]]}}, "values": {"formation_energy_eV_per_atom": -1.856, "energy_above_hull_meV_per_atom": 9, "cohesive_energy_eV_per_atom": 4.39, "band_gap_eV": 0.0, "states_at_fermi_level_per_eV_per_atom": 0.11, "unenhanced_sommerfeld_coefficient_mJ_per_K2_per_mol_of_atoms": 0.27, "density_g_per_cm3": 6.85, "volume_Å3_per_atom": 30.41, "magnetic_order": "ferromagnetic", "kind_of_order_is_decided_in_this_method": false, "net_moment_μB_per_formula_unit": 13.98, "formation_energy_with_spin_orbit_eV_per_atom": -1.852, "band_gap_with_spin_orbit_eV": 0.0, "states_at_fermi_level_with_spin_orbit_per_eV_per_atom": null, "dimensions_of_bonding": 3, "is_polar": true, "nearest_neighbours_Å": {"Eu–O": 2.46, "Ba–O": 2.73, "Eu–As": 3.23, "Eu–Bi": 3.44}, "neighbours": {"Ba1": "1 O at 2.73 Å, 4 As at 3.55 Å and 1 Bi at 3.59 Å", "Ba2": "1 O at 3.30 Å, 1 As at 3.47 Å and 4 Bi at 3.58 Å", "Eu": "2 O at 2.46 Å (177° apart), 2 As at 3.23 Å, 2 Bi at 3.44 Å and 4 Eu at 3.48 Å", "Bi": "4 Eu at 3.44 Å and 5 Ba (4 at 3.58 and 1 at 3.59 Å)", "As": "4 Eu at 3.23 Å and 5 Ba (1 at 3.47 and 4 at 3.55 Å)", "O": "4 Eu at 2.46 Å and 2 Ba at 2.73 and 3.30 Å [OEu₄Ba₂ octahedron, uneven bonds]"}, "shortest_distances_of_other_pairs_Å": {"Ba–Eu": 3.73}, "lowest_mixture_of_other_formulas": [{"formula": "Ba2Eu2As2O", "space_group": "I4/mmm", "share_of_atoms": 0.5, "formation_energy_eV_per_atom": -1.943, "structure_is_by_analogy": true}, {"formula": "Ba2Eu2Bi2O", "space_group": "I4/mmm", "share_of_atoms": 0.5, "formation_energy_eV_per_atom": -1.788, "structure_is_from": "OQMD"}], "energy_above_that_mixture_meV_per_atom": 9}, "notes_on_the_results": {"notes": ["The values with spin–orbit coupling rest on a further run, with no atom moved and the spins started along c. All the others leave it out. The states vary steeply with energy near the Fermi level, so their average can be far from the density at that level itself.", "Through its 4 As and 1 O, Ba1 shares faces with 4 Eu, edges with 4 Ba, and corners with 9 Ba (Ba–As/O–Ba 79 to 180°) and 8 Eu. Through its 1 As and 1 O, Ba2 shares corners with 5 Ba (Ba–As/O–Ba 79 to 180°) and 8 Eu. Through its 2 As and 2 O, Eu shares faces with 2 Ba, edges with 4 Eu, and corners with 8 Ba and 4 Eu (Eu–As/O–Eu 99 to 177°). That count leaves out Bi.", "The formation energy is relative to bcc Ba, distorted bcc Eu (antiferromagnetic in r²SCAN+rVV10), rhombohedral Bi, grey As and O₂ molecules.", "The magnetic order is undecided, since the lowest states are too close to rank with confidence.", "It has no gap, as the valence and conduction bands overlap, by at least 0.34 eV. r²SCAN puts europium's filled 4f states too high, which often closes a gap, and then makes its magnetic order unreliable. In that functional the crystal's electrons nearly fill whole bands, so the real one may well be a semiconductor.", "With spin–orbit coupling it has no gap, as the valence and conduction bands, of both spins together, overlap by at least 0.13 eV. Without it there is none, as they overlap by at least 0.16 eV. The two overlaps come from different k-points, so a change in them needn't all be the coupling's.", "r²SCAN+rVV10 can choose the wrong magnetic order in a metal."], "on_the_method": {"known_error": "On compounds with a large volume per atom in our tests, it missed measured formation enthalpies by 0.06 eV per atom and volumes by 1.7% on average. Its competing phases and elements may have used any of our builds. Put on one zero, their energies agreed within 0.13 meV per atom in nine of ten, but about one magnetic run in fifty ended in another state."}}, "run_times": {"relaxation_and_ground_state": ["The learned potential PET-OMat, first guess at the structure, which DFT may not use (7 atoms): 10 s on 4 vCPUs (AMD EPYC).", "r²SCAN+rVV10 single point, 8 runs (spin-polarised): from 30 s (7 atoms, 147 k-points, light settings) to 43 s (14 atoms, 72 k-points, light settings) on 4 vCPUs (Intel Xeon), summing to 4.9 min.", "r²SCAN+rVV10 single point, 7 runs (spin-polarised): from 14 s (14 atoms, 72 k-points, light settings) to 73 s (28 atoms, 50 k-points, light settings) on 16 vCPUs (Intel Xeon), summing to 4.5 min.", "r²SCAN+rVV10 relaxation (7 atoms, 243 k-points, spin-polarised, 5 steps): 24 s on 16 vCPUs (Intel Xeon).", "r²SCAN+rVV10 single point with band energies, 6 runs (7 atoms, 392 k-points, spin-polarised): from 14 s (bands at 5 k-points) to 69 s (bands at 127 k-points) on 16 vCPUs, summing to 3.0 min.", "r²SCAN+rVV10 single point with density of states (7 atoms, 147 k-points, 1,176-point k-mesh for the density of states, spin-polarised): 37 s on 16 vCPUs (Intel Xeon).", "r²SCAN+rVV10+SOC single point with density of states (7 atoms, 147 k-points, 1,176-point k-mesh for the density of states): 67 s on 16 vCPUs (Intel Xeon).", "r²SCAN+rVV10+SOC single point with band energies (7 atoms, 147 k-points, bands at 13 k-points): 15 s on 16 vCPUs (Intel Xeon).", "Together these used 3.0 vCPU-hours."]}}